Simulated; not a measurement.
{"formula": "MnRu2", "space_group": "C2/m", "property": "electric field gradients and quadrupole couplings", "method": {"name": "r²SCAN", "program": "dft", "known_error": "In our tests on 74 crystals, none a known magnet or with a U, 83 quadrupole couplings lay typically 10% from the measured ones, but small ones can be far off, and in four salts with nearly degenerate d orbitals Fe's Mössbauer splittings were mostly 1.6 to 3 times too large."}, "notes": ["The gradients are for atoms at rest. Vzz is the tensor's principal value of largest size. A coupling is the size of eQVzz/h, for the isotope's tabulated quadrupole moment Q (Stone, IAEA, INDC(NDS)-0833, 2021). A site's number counts its element's sites in the structure's order.", "The gradients are those of the magnetic state, whose order, uneven filling of the orbitals or slight distortion can give a site a gradient or an asymmetry that the structure's symmetry forbids. Where it makes a site's atoms differ, the largest is given. An NQR line leaves out the hyperfine field of that order, which would split it.", "The remaining notes are on the crystal's structure and ground state.", "r²SCAN can give a metal moments that are too large, or that the real one lacks, and can choose the wrong order.", "r²SCAN's large moments on Mn made several metals' volumes over 5% too large in our tests."], "caution": "Some of these results are doubtful; see the notes after them.", "structure": {"cell": {"a": 9.666, "b": 2.722, "c": 6.357, "beta": 104.77}, "sites": [["Mn", "4i", 0.0254, 0, 0.3042], ["Ru", "4i", 0.3012, 0, 0.3601], ["Ru", "4i", 0.3593, 0, 0.9707]], "relaxed_in": "r²SCAN", "starting_structure": "a calculated one from the Alexandria database"}, "values": {"sites": {"Mn": {"Vzz_1e21_V_per_m2": 1.55, "asymmetry": 0.89, "Vzz_axis": "at 86° to its shortest bond (to Ru)", "isotope": "55Mn", "quadrupole_coupling_size_MHz": 12.4, "highest_NQR_line_MHz": 3.33}, "Ru1": {"Vzz_1e21_V_per_m2": 3.86, "asymmetry": 0.41, "isotope": "101Ru", "quadrupole_coupling_size_MHz": 43.0, "highest_NQR_line_MHz": 12.5}, "Ru2": {"Vzz_1e21_V_per_m2": 1.15, "asymmetry": 0.53, "isotope": "101Ru", "quadrupole_coupling_size_MHz": 12.8, "highest_NQR_line_MHz": 3.64}}}, "ground_state": {"method": "r²SCAN", "program": "dft", "energy_above_hull_meV_per_atom": 26, "magnetic_order": "antiferromagnetic"}, "notes_on_the_results": {"notes": ["By Löwdin's projections, Mn's d orbitals hold 5.57 electrons, and dxy + dx²−y² − (dxz + dyz)/2 − dz² is +0.02, with z along the axis of Vzz. These counts move charge from anions to cations, so they compare only between sites with like neighbours, and to about 0.03 electron. A positive imbalance makes Vzz more positive, but uneven p orbitals, which aren't counted, often outweigh it.", "At Ru1 and Ru2, a coarser mesh of k-points may change the gradient by up to a quarter, or by 0.04 × 10²¹ V/m² where it is small.", "Where the asymmetry is near 1, Vzz's sign and axis say little.", "The remaining notes are on the crystal's structure and ground state.", "In its magnetic order, a distortion strains the crystal by up to 0.3% and shifts atoms by up to 0.02 Å, which is averaged out in the structure that is given."]}, "run_times": {"this_property": ["r²SCAN single point with electric field gradients, 2 runs (12 atoms, spin-polarised): 67 s (540 k-points) and 3.2 min (1,248 k-points) on 16 vCPUs (Intel Xeon).", "r²SCAN single point (12 atoms, 540 k-points, spin-polarised): 76 s on 16 vCPUs (Intel Xeon).", "Together these used 90 vCPU-minutes."]}}